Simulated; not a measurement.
{"formula": "Y2AgIn", "space_group": "Fm-3m", "property": "plasma frequency and Fermi velocity", "method": {"name": "r²SCAN", "program": "The DFT code and BoltzTraP2 26.3.1", "known_error": "In our tests on 28 metals, its plasma frequencies missed the measured ones by 13% in the median and were mostly too high, most of all in the magnets Fe and FeSn, at 1.7 and 2.6 times the measured."}, "notes": ["BoltzTraP2 interpolated the bands from 455 irreducible k-points. The sums over the Fermi surface are at 300 K, without spin–orbit coupling. The plasma frequency is Drude's, unscreened. All electrons are taken to have one mean free path λ, which isn't calculated. Correlations that make electrons heavier are left out."], "caution": "The crystal's structure or ground state is in some doubt; see the notes after the results.", "values": {"plasma_frequency_eV": 2.91, "rms_fermi_velocity_1e5_m_per_s": 3.65, "resistivity_times_mean_free_path_1e-16_ohm_m2": 22.0}, "structure": {"cell": {"a": 7.409}, "sites": [["Y", "8c", 0.25, 0.25, 0.25], ["Ag", "4a", 0, 0, 0], ["In", "4b", 0.5, 0.5, 0.5]], "relaxed_in": "r²SCAN", "starting_structure": "a calculated one from the Open Quantum Materials Database"}, "ground_state": {"method": "r²SCAN", "program": "dft", "energy_above_hull_meV_per_atom": 0, "magnetic_order": "none"}, "notes_on_the_results": {"notes": ["On their own k-mesh, these sums have 0.62 states per eV and atom at the Fermi level.", "The remaining notes are on the crystal's structure and ground state.", "Learned potentials relaxed some other structures of this formula and put them higher, and DFT didn't calculate them, so one may still be lower."]}, "run_times": {"this_property": ["r²SCAN single point with band energies, 7 runs (4 atoms, 432 k-points): from 7 s (bands at 35 k-points) to 19 s (bands at 455 k-points) on 4 vCPUs (AMD EPYC), summing to 87 s.", "BoltzTraP2, band interpolation and Boltzmann transport, 4 runs (4 atoms, 3 bands): from 5 s (35 irreducible k-points) to 7 s (455 irreducible k-points) on 4 vCPUs (Intel Xeon), summing to 22 s.", "Together these used 7.3 vCPU-minutes."]}}